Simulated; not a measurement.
{"formula": "Hf8Fe2Pt", "space_group": "C2/m", "property": "Bader charges", "method": {"name": "r²SCAN, with Bader's analysis of the density", "program": "our DFT code", "known_error": "In our tests on over 100 crystals, our DFT code's and VASP's mean charges of an element differed by 0.01 e in the median, and by about 0.3 e at most, in perchlorates, where our DFT code's match a calculation with all the electrons."}, "notes": ["Sites are numbered by element in the order of the structure's list, and are given only where an element's atoms differ by 0.05 e or more.", "A Bader charge is not an oxidation state: in a salt it's usually smaller, and in an alloy it also counts how the atoms share the space.", "Our own script averages the atoms' charges, and gives any maximum of the density on a bond between two like atoms of a non-metal or metalloid to those atoms.", "Electrons between the atoms, as in an electride, count as an atom's unless the density has a maximum there.", "The values leave out spin–orbit coupling.", "The remaining notes are on the crystal's structure and ground state.", "r²SCAN puts the magnetic metals Cr, Fe and Co too low in energy beside many of their compounds, so one that has been made can seem unstable, most of all where that element is among its competing phases."], "caution": "The crystal's structure or ground state is in some doubt; see the notes after the results.", "values": {"mean_charges_e": {"Hf": 0.85, "Fe": -2.14, "Pt": -2.56}, "charges_of_unlike_sites_e": {"Hf1": 0.88, "Hf2": 1.01, "Hf3": 0.6, "Hf4": 0.93}, "mean_basin_volumes_Å3": {"Hf": 17.7, "Fe": 21.1, "Pt": 29.6}}, "structure": {"cell": {"a": 16.563, "b": 4.535, "c": 6.065, "beta": 110.41}, "sites": [["Hf", "4i", 0.096, 0, 0.4826], ["Hf", "4i", 0.1784, 0, 0.0036], ["Hf", "4i", 0.2984, 0, 0.6546], ["Hf", "4i", 0.4696, 0, 0.2311], ["Fe", "4i", 0.3331, 0, 0.2685], ["Pt", "2a", 0, 0, 0]], "relaxed_in": "r²SCAN", "starting_structure": "a calculated one from the Alexandria database"}, "ground_state": {"method": "r²SCAN", "program": "our DFT code", "energy_above_hull_meV_per_atom": 144, "magnetic_order": "antiferromagnetic", "kind_of_order_is_decided_in_this_method": false}, "notes_on_the_results": {"notes": ["The remaining notes are on the crystal's structure and ground state.", "The magnetic order is undecided, since the lowest states are too close to rank with confidence. DFT often gives a metal weak moments that the real one lacks, so this one's may not be real."]}, "run_times": {"this_property": ["Our DFT code, r²SCAN single point with Bader charges, 2 runs (22 atoms, 240 k-points, spin-polarised): 5.8 to 11 min each on 16 vCPUs."]}}